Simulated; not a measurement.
{"formula": "Ca3Ag11", "space_group": "Immm", "property": "optical response and colour of a metal", "method": {"name": "r²SCAN", "program": "dft", "known_error": "In our tests on 21 metals, its reflectance near 633 nm missed the measured one by 4 percentage points in the median, but by 19 to 28 in copper, TiN and AuAl₂, and in an earlier test by 38 in VN."}, "notes": ["The spectrum is that of independent particles, without local fields or spin–orbit coupling. The free electrons' damping isn't calculated, but taken as 0.1 eV. The transitions between bands are smeared by 0.1 eV, and their lifetimes, which would smooth peaks and dips, are left out.", "A reflectance is a flat surface's at normal incidence, and the colour is that of its mirror reflection in daylight. They and ε are means over polarisations. The film is free-standing and has that mean ε, and the sunlight is AM1.5G. The sphere is far smaller than the wavelength, and a value for a range is a mean over photon energy.", "r²SCAN puts the filled d bands of Ag too high, so any transitions from them begin too low, in a true metal by some tenths of an eV.", "The lowest plasmon is taken as the first energy at which ε₁ rises through zero with an ε₂ under 2, or under 5 if that zero is sharp. The strongest peak of energy loss can lie far higher."], "structure": {"cell": {"a": 4.614, "b": 9.81, "c": 13.199}, "sites": [["Ca", "2a", 0, 0, 0], ["Ca", "4i", 0, 0, 0.3022], ["Ag", "2d", 0.5, 0, 0.5], ["Ag", "4h", 0, 0.188, 0.5], ["Ag", "8l", 0, 0.2763, 0.1243], ["Ag", "8l", 0, 0.3611, 0.3282]], "relaxed_in": "r²SCAN", "starting_structure": "a calculated one from the Open Quantum Materials Database"}, "values": {"unscreened_plasma_energy_of_free_electrons_eV": 5.1, "least_unscreened_plasma_energy_over_polarisations_eV": 4.95, "polarisation_of_plasmon_and_onset": "none, as they are those of the mean ε", "lowest_plasmon_eV": 7.88, "interband_onset_eV": null, "reflectance_percent": {"450 nm": 73, "550 nm": 78, "633 nm": 80, "650 nm": 81}, "permittivity_at_633_nm": {"ε1": -15, "ε2": 7.4}, "interband_ε2": {"0.5 eV": 94, "0.75 eV": 56, "1 eV": 38, "1.25 eV": 22, "1.5 eV": 13, "2 eV": 6.8, "3 eV": 2.5, "5 eV": 4.0}, "plasmonic_quality_−ε1/ε2_at_633_nm": 2.0, "colour_CIELAB": {"L*": 91, "a*": 0, "b*": 4, "C*": 4}, "sunlight_absorbed_by_an_opaque_piece_percent": 20, "daylight_through_a_10_nm_film_percent": 45, "width_of_hyperbolic_range_eV": 0.0, "absorption_of_a_small_sphere_in_water_um2_per_um3": {"400 to 700 nm": 39, "700 to 1350 nm": 2.7}, "mean_interband_ε2_from_800_to_2500_nm": 40}, "ground_state": {"method": "r²SCAN", "program": "dft", "energy_above_hull_meV_per_atom": 40, "magnetic_order": "none"}, "notes_on_the_results": {"notes": ["The free electrons' plasma energy is 5.10 eV (5.4 along a, 5.0 along b and 4.9 along c). The mean ε₁ first rises through zero at 3.82 eV, but with an ε₂ of 2.9 that is too damped to count as a plasmon. With such a loss a zero counts only if its width is under a fifth of its energy, and this one's width is 3.17 eV. The lowest zero that is sharp, or has little loss, is the plasmon at 7.88 eV. By axis, the lowest plasmons are: 7.93 eV (a zero at 3.69 eV is too damped) along a, 7.93 eV (a zero at 4.04 eV is too damped) along b and 7.82 eV (a zero at 4.20 eV is too damped) along c.", "Up to 8 eV, the mean ε₂ of the transitions between bands has a local peak of 4.1 at 5.3 eV. It is already over 1 at 0.3 eV, the lowest energy that is looked at, so no onset is given. A clear window, in which it stays under 1 just above the plasmon, is looked for only where the plasmon lies under 5 eV.", "At 633 nm, depending on the polarisation, it reflects 84% along a, 79% along b and 78% along c, a contrast of 6 points.", "Between 0.5 and 5 eV, a small sphere of it in water absorbs with its most prominent peak at 3.21 eV, where its cross-section for each volume is 160 μm² per μm³ and ε is −3.0 + 1.6i for the polarisation that absorbs most. The sphere's plasmon needs ε₁ near −3.5 and a small ε₂.", "From 4.56 eV to 5.45 eV, ε₁ is negative for one polarisation and positive for another, and that is the widest of several such stretches. But to count as hyperbolic it has to be larger in size than ε₂ in both, and no such range is 0.05 eV wide. Within that stretch it comes nearest at 4.93 eV, where ε is −0.39 + 4.1i along a, 0.41 + 4.1i along b and 0.18 + 3.9i along c."]}, "run_times": {"this_property": ["r²SCAN single point with independent-particle optics (14 atoms, 288 k-points, 144-point k-mesh for the optics, 222 bands, k·p interpolation between the k-points): 1.7 min on 16 vCPUs (Intel Xeon)."]}}